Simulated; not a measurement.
{"formula": "Tl3VSe4", "space_group": "I-43m", "property": "point defect", "of": {"defect": "Fe on V's site"}, "method": {"name": "HSE06 supercell at one k-point, with the atoms held where r²SCAN+rVV10 left them after a search in PBEsol, and corrected for its size", "program": "VASP 6.6.1, with our DFT code for the band gap and the permittivities, and pydefect 0.10.1 for the correction", "known_error": "Twelve levels of V to Ni in five semiconductors, none an oxide or halide, lay 0.2 eV too near the valence band on average and up to 0.75."}, "notes": ["Charges from +3 to −3 were calculated, in a supercell of 48 atoms whose images lie 10.9 Å apart. There, at one mean-value k-point, away from Γ, VASP relaxed 35 defect structures with PBEsol, and then, with r²SCAN+rVV10, the best at each charge that the defect held. A relaxation stops, often at its first step in the second functional, once it is predicted to gain under 4 meV more in the first or 8 meV in the second, and that gain is counted. One that runs out of steps may have up to 50 meV left. The size correction (after Kumagai and Oba) uses a static permittivity of 21.", "Only the nearest neighbours are listed, so longer bonds may be left out.", "The remaining notes are on the crystal's structure and ground state.", "The gap in r²SCAN+rVV10 is typically 20 to 30% too narrow, by our tests."], "caution": "Some of these results are doubtful; see the notes after them.", "values": {"host_band_gap_eV": 2.3, "stable_charges": null, "transition_levels": [{"charges": "+2/+1", "above_valence_band_eV": null, "below_conduction_band_eV": null}, {"charges": "+1/0", "above_valence_band_eV": 0.51, "below_conduction_band_eV": 1.8}, {"charges": "0/-1", "above_valence_band_eV": 0.7, "below_conduction_band_eV": 1.61}, {"charges": "-1/-2", "above_valence_band_eV": 0.84, "below_conduction_band_eV": 1.46}]}, "structure": {"cell": {"a": 7.729}, "sites": [["Tl", "6b", 0, 0.5, 0.5], ["V", "2a", 0, 0, 0], ["Se", "8c", 0.1703, 0.1703, 0.1703]], "relaxed_in": "r²SCAN+rVV10", "starting_structure": "a calculated one from the Materials Project"}, "ground_state": {"method": "r²SCAN+rVV10", "program": "our DFT code", "energy_above_hull_meV_per_atom": 0, "magnetic_order": "none"}, "notes_on_the_results": {"notes": ["VASP then ran HSE06 on six of the defect's structures and on the perfect cell, with the atoms held. Those are the states that were stable in r²SCAN or might become so, with any other spin that lay lowest in PBEsol but that neither of the two could hold, and the hybrid hasn't tested any other charge. The valence-band top is the perfect cell's highest level, moved by r²SCAN's step from its k-point to the true top, and the gap of 2.3 eV is HSE06's by our DFT code. These values leave out spin–orbit coupling, which narrows the ground state's gap by 0.02 eV.", "A carrier is widely spread in the hybrid. In so small a cell its exchange with itself and the size correction then make its level too deep, so that isn't settled.", "As the Fermi level rises through the gap, the defect's charge seems to go from +2 to +1, then 0, then −1, then −2. (+2/+1) isn't settled, and came out 0.19 eV above the valence-band top and 2.11 eV below the conduction-band bottom. (+1/0) lies 0.51 eV above the valence-band top and 1.80 eV below the conduction-band bottom. (0/−1) lies 0.70 eV above the valence-band top and 1.61 eV below the conduction-band bottom. (−1/−2) lies 0.84 eV above the valence-band top and 1.46 eV below the conduction-band bottom.", "Counting from the valence-band top, the study from r²SCAN+rVV10's energies, in the same gap, has (+3/+1) at 0.19 eV; (+1/0) at 0.86 eV; (0/−1) at 0.95 eV; (−1/−2) at 1.05 eV.", "At a charge of −2, with five unpaired electrons and 81% of the atoms' spin on one Fe, it has 4 Se at 2.41 Å, where V had 4 Se at 2.28 Å. At a charge of −1, with four unpaired electrons and 82% of the atoms' spin on one Fe, it has 4 Se at 2.31 to 2.34 Å, where V had 4 Se at 2.28 Å. At a charge of 0, with three unpaired electrons and 74% of the atoms' spin on one Fe, it has 4 Se at 2.25 Å, where V had 4 Se at 2.28 Å. At a charge of +1, with two unpaired electrons and 74% of the atoms' spin on one Fe, it has 4 Se at 2.18 Å, where V had 4 Se at 2.28 Å. At a charge of +2, with one unpaired electron and 64% of the atoms' spin on one Fe, it has 4 Se at 2.17 Å, where V had 4 Se at 2.28 Å.", "At a charge of +2, HSE06 leaves a force of 0.8 eV/Å, net of any in the perfect cell, on an atom, so that state might gain up to some tenths of an eV by relaxing. At a charge of +2 a carrier has a wide orbital, which in so small a cell gains up to 0.09 eV too much by exchange with itself, so it may be bound that much less.", "Where Fe has a partly filled d or f shell, its levels are less sure, since its structures and spins come from semilocal functionals, and a hybrid too can misplace such a shell. That near the valence-band top, and at so high a charge, (+2/+1) may not lie in the gap at all, given the error of the correction for the cell's size.", "The charges 0 and −1 are stable by 0.09 eV at most, which is within this method's error, so they may not all be stable."]}, "run_times": {"this_property": ["Our DFT code, r²SCAN single point, 2 runs (8 atoms): 6 s (4×4×4 k-mesh) and 10 s (6×6×6 k-mesh) on 4 vCPUs (AMD EPYC).", "Our DFT code, r²SCAN single point with band energies, 2 runs (8 atoms, 4×4×4 k-mesh): 10 s (bands at 19 k-points) and 11 s (bands at 7 k-points) on 4 vCPUs (AMD EPYC).", "Our DFT code, HSE06 single point (8 atoms, 4×4×4 k-mesh): 25 s on 16 vCPUs (Intel Xeon).", "Our DFT code, r²SCAN single point with band energies (8 atoms, 5×5×5 k-mesh, bands at 4 k-points): 14 s on 4 vCPUs (Intel Xeon).", "Our DFT code, r²SCAN DFPT Γ-point phonons, permittivity and Born charges with their ground state (8 atoms, 4×4×4 k-mesh, further k-points of its own for the field's response): 1.7 min on 4 vCPUs (Intel Xeon).", "pydefect, finite-size charge corrections, 43 runs: 1 to 3 s each on 4 vCPUs, summing to 76 s.", "Its runs, timed or not, include those on the perfect crystal, and the semilocal search for the defect's structures."]}}